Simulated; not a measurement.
{"formula": "Mn3FeS4", "space_group": "P-43m", "property": "magnetic ordering temperature, exchange couplings and magnons", "method": {"name": "r²SCAN linear response, with a classical Monte Carlo", "program": "The DFT code and UppASD 6.0.2", "known_error": "On insulators it came within a fifth of the measured ordering temperature for 10 of 16 in our first test, but within a quarter for only 3 of 11 in a second, where it gave 0.5 to 5 times the measured one."}, "notes": ["These values belong to the calculated collinear order, which may well not be the real one, and another order would have others.", "The spins are turned slightly, with all the electrons free to relax, and the energy is mapped on E = −Σ J e·e over pairs of unit vectors, so a positive J favours parallel spins.", "The response is on a k-mesh of 250 points, with 92 empty bands and a smearing of 0.05 eV.", "The model leaves out anisotropy, which can hold a collinear order against a small gain.", "The Curie–Weiss temperature is much rougher than an ordering temperature, and can have the wrong sign where couplings compete.", "A coupling's neighbours are the number of such pairs that an atom of its first site has, on average.", "For Cr, Mn, Fe and Ni, r²SCAN's couplings are about 1.1 to 1.7 times too strong (judging by Alaei et al., arXiv:2504.15764). Classical spins order too low, which partly hides that in the temperature.", "The remaining notes are on the crystal's structure and ground state.", "r²SCAN's large moments can open a gap in a chalcogenide or pnictide of Fe, Co or Ni that is really a metal, as FeSe is, though a real gap may also be over twice as wide.", "r²SCAN can choose the wrong magnetic order, or give one to a crystal that really has none."], "caution": "Some of these results are doubtful; see the notes after them.", "values": {"curie_temperature_K": null, "mean_field_temperature_K": null, "curie_weiss_temperature_K": -1600, "model_keeps_the_order": false, "magnon_bandwidth_meV": null, "mean_spins_with_what_they_induce_μB": {"Mn": 4.57, "Fe": 3.57}, "chief_couplings": [{"pair": "Mn–Fe", "distance_Å": 2.81, "neighbours": 1.33, "spins": "opposed", "J_meV": -123.4}, {"pair": "Mn–Fe", "distance_Å": 2.81, "neighbours": 0.667, "spins": "parallel", "J_meV": -54.1}, {"pair": "Mn–Mn", "distance_Å": 3.97, "neighbours": 8, "spins": "67% opposed", "J_meV": -21.3}, {"pair": "Mn–Mn", "distance_Å": 5.61, "neighbours": 0.667, "spins": "parallel", "J_meV": -13.7}, {"pair": "Mn–Mn", "distance_Å": 5.61, "neighbours": 1.33, "spins": "parallel", "J_meV": -4.8}, {"pair": "Mn–Mn", "distance_Å": 5.61, "neighbours": 4, "spins": "parallel", "J_meV": -0.4}]}, "structure": {"cell": {"a": 5.613}, "sites": [["Mn", "3c", 0, 0.5, 0.5], ["Fe", "1b", 0.5, 0.5, 0.5], ["S", "4e", 0.2606, 0.2606, 0.2606]], "relaxed_in": "r²SCAN", "starting_structure": "a calculated one from the Open Quantum Materials Database"}, "ground_state": {"method": "r²SCAN", "program": "dft", "energy_above_hull_meV_per_atom": 91, "magnetic_order": "ferrimagnetic"}, "notes_on_the_results": {"notes": ["In this calculation it is an insulator, with a gap of 0.37 eV. That is judged on a k-mesh, between whose points so narrow a gap may close.", "All of one atom's couplings add up to: Mn +150, Fe +369 meV. In such a sum each counts as positive where it favours this order. The model fades them out between 7 and 14 Å, and each sum is of the faded ones, though the chief couplings are given whole. Pairs that the crystal's symmetry relates have different couplings in this order, which no Heisenberg model on a rigid lattice would give. One cause may be that the order strains the cell, so that the pairs' lengths differ from those listed by up to 0.08 Å. The couplings are therefore averaged, and then add up to: Mn +106, Fe +181 meV. In the model, parallel spins lie 282 meV per spin above this order, with the structure held.", "Cooled in UppASD, the model ends in a spiral or canted state, 23 meV per spin below this order. That gain is 26.7% of the cooled state's energy. In that state the Mn–Fe pairs at 2.81 Å that are parallel in this order have a mean cosine of −0.85, and the Mn–Mn pairs at 3.97 Å that are opposed in this order have a mean cosine of +0.43. That is for the averaged couplings. With those that were calculated, a small turn lowers this order's energy.", "In a classical Monte Carlo (UppASD) the cooled state orders at 101 K, against 974 K in mean field. Since that state isn't the collinear order that was calculated, neither of its temperatures is given as a value. Couplings from small turns may not hold so far from the calculated order, so they suggest only that turning some spins would lower it. In a ferrimagnet the Curie–Weiss temperature describes only the susceptibility far above the transition, and says little about the transition itself.", "With the same couplings, quantum spins that all had one S would have mean-field and Curie–Weiss temperatures (S + 1)/S times as large as these classical ones. But the model's moments differ in size, and if the real spins do too, no such factor holds.", "The remaining notes are on the crystal's structure and ground state.", "In its magnetic order, a distortion strains the crystal by up to 1.4% and shifts atoms by up to 0.02 Å, which is averaged out in the structure that is given."]}, "run_times": {"this_property": ["r²SCAN single point (8 atoms, 5×5×5 k-mesh, spin-polarised, light settings): 9 s on 4 vCPUs (AMD EPYC).", "r²SCAN single point with exchange couplings (8 atoms, 250 k-points, spin-polarised): 4.4 min on 16 vCPUs (AMD EPYC).", "UppASD, classical Heisenberg Monte Carlo temperature scan with the model's ground state (4 spins and 518 couplings per cell, supercells of some thousands of spins): 30 s on 16 vCPUs (AMD EPYC).", "Together these used 80 vCPU-minutes."]}}